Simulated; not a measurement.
{"formula": "CsGd2CuS4", "space_group": "Cmcm", "property": "Mössbauer parameters", "of": {"nucleus": "155Gd"}, "method": {"name": "r²SCAN+rVV10", "program": "dft", "known_error": "In our tests its isomer shifts missed 17 measured ones by 0.02 mm/s on average, of a range of 0.7."}, "notes": ["The parameters are for atoms at rest. Velocities are for the γ ray of 86.5 keV. The coupling is eQVzz, for the ground level's tabulated quadrupole moment Q of +1270 mb (Stone, IAEA, INDC(NDS)-0833, 2021).", "The isomer shift is against a source in SmPd₃, from the density at the nucleus by a straight line that is fitted to the measured shifts of 17 sites. Thirteen of those sites are in closely related silicides, and none is in an oxide. In our tests on three metals, Vzz was 0.4 to 1.6 times the measured one.", "Spin–orbit coupling is left out, which can move the gradients at and beside Gd. In our tests it moved some heavy elements' by next to nothing, and Bi's in Bi₂Se₃ by over half.", "The gradients are those of the magnetic state, whose order, uneven filling of the orbitals or slight distortion can give a site a gradient or an asymmetry that the structure's symmetry forbids.", "The remaining notes are on the crystal's structure and ground state.", "The gap in r²SCAN+rVV10 is typically 20 to 30% too narrow, by our tests.", "r²SCAN+rVV10 can choose the wrong magnetic order, or give one to a crystal that really has none."], "values": {"sites": {"Gd": {"isomer_shift_mm_per_s": 0.55, "quadrupole_coupling_mm_per_s": 1.13, "Vzz_1e21_V_per_m2": 2.58, "asymmetry": 0.02, "Vzz_axis": "at 73° to its shortest bond (to S)"}}}, "structure": {"cell": {"a": 4.013, "b": 14.076, "c": 13.833}, "sites": [["Cs", "4c", 0, 0.1043, 0.25], ["Gd", "8f", 0, 0.3658, 0.0603], ["Cu", "4c", 0, 0.8308, 0.25], ["S", "4a", 0, 0, 0], ["S", "4c", 0, 0.4163, 0.25], ["S", "8f", 0, 0.2572, 0.6077]], "relaxed_in": "r²SCAN+rVV10", "starting_structure": "a calculated one, made by putting other elements into a structure from the Materials Project or the Crystallography Open Database and relaxing it with the learned potential PET-OMat"}, "ground_state": {"method": "r²SCAN+rVV10", "program": "dft", "energy_above_hull_meV_per_atom": 0, "magnetic_order": "antiferromagnetic"}, "notes_on_the_results": {"notes": ["No hyperfine field is given, since in our tests at Eu and Gd its contact part was 3 to 8 times the whole measured field."]}, "run_times": {"this_property": ["r²SCAN+rVV10 single point with electric field gradients (16 atoms, 96 k-points, spin-polarised): 78 s on 16 vCPUs (Intel Xeon)."]}}